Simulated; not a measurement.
{"formula": "Sc8Zn2In", "space_group": "C2/m", "property": "relaxed structure and formation energy", "method": {"name": "r²SCAN", "program": "dft", "known_error": "On alloys and other crystals with few anions or none in our tests, it missed measured formation enthalpies by 0.05 eV per atom and volumes by 1.5% on average. Its competing phases and elements may have used any of our builds. Put on one zero, their energies agreed within 0.13 meV per atom in nine of ten, but about one magnetic run in fifty ended in another state."}, "notes": ["A learned potential took the relaxation's first steps, and DFT finished it. No distortion of lower symmetry was looked for, except any that an order of spins or orbitals brings, so the crystal may be unstable against one.", "The hull is built from a list of measured and predicted phases of these elements, in the same method. Most of those were relaxed by a learned potential and then loosely by DFT, which in a few left the potential's cell as it was.", "In our tests the cohesive energies of 22 transition metals missed by 0.4 eV per atom on average, and a compound carries its elements' errors in proportion.", "The states at the Fermi level are averaged over about 0.1 eV.", "A label such as Sc1 counts that element's sites, in the structure's order.", "The formation energy is relative to hcp Sc (ferromagnetic in r²SCAN, unlike the real metal; the moments lower that metal by about 40 meV per Sc atom), hcp Zn and tetragonal In.", "Our list of phases has no other structure of this formula, so none was compared."], "caution": "Some of these results are doubtful; see the notes after them.", "structure": {"cell": {"a": 15.137, "b": 4.744, "c": 7.597, "beta": 117.36}, "sites": [["Sc", "4i", 0.1059, 0, 0.4655], ["Sc", "4i", 0.1875, 0, 0.9601], ["Sc", "4i", 0.3429, 0, 0.781], ["Sc", "4i", 0.4422, 0, 0.2707], ["Zn", "4i", 0.2885, 0, 0.3714], ["In", "2a", 0, 0, 0]], "relaxed_in": "r²SCAN", "before_relaxation": {"source": "a calculated one from the Alexandria database", "space_group": "C2/m", "cell": {"a": 15.092, "b": 4.753, "c": 7.632, "beta": 117.51}, "sites": [["Sc", "4i", 0.1044, 0, 0.4671], ["Sc", "4i", 0.1874, 0, 0.9597], ["Sc", "4i", 0.3467, 0, 0.7879], ["Sc", "4i", 0.4396, 0, 0.2721], ["Zn", "4i", 0.2839, 0, 0.3753], ["In", "2a", 0, 0, 0]]}}, "values": {"formation_energy_eV_per_atom": -0.251, "energy_above_hull_meV_per_atom": 49, "cohesive_energy_eV_per_atom": 3.67, "band_gap_eV": 0.0, "states_at_fermi_level_per_eV_per_atom": 0.8, "unenhanced_sommerfeld_coefficient_mJ_per_K2_per_mol_of_atoms": 1.88, "density_g_per_cm3": 4.15, "volume_Å3_per_atom": 22.02, "magnetic_order": "ferromagnetic", "kind_of_order_is_decided_in_this_method": false, "net_moment_μB_per_formula_unit": 0.35, "dimensions_of_bonding": 3, "is_polar": false, "nearest_neighbours_Å": {"Sc–Zn": 2.76, "Sc–In": 2.99}, "neighbours": {"Sc1": "3 Zn (2 at 2.81 and 1 at 3.16 Å), 1 In at 3.14 Å and 9 Sc at 3.25 to 3.48 Å", "Sc2": "1 Zn at 2.78 Å, 9 Sc at 2.92 to 3.47 Å and 1 In at 2.99 Å", "Sc3": "3 Zn (1 at 2.83 and 2 at 2.97 Å), 8 Sc at 3.21 to 3.45 Å and 2 In at 3.23 Å", "Sc4": "1 Zn at 2.76 Å, 10 Sc at 3.06 to 3.47 Å and 2 In at 3.50 Å", "Zn": "8 Sc at 2.76 to 3.16 Å", "In": "12 Sc at 2.99 to 3.50 Å"}, "shortest_distances_of_other_pairs_Å": {"Zn–Zn": 3.59, "Zn–In": 3.96}, "lowest_mixture_of_other_formulas": [{"formula": "Sc2Zn", "space_group": "Pnma", "share_of_atoms": 0.545, "formation_energy_eV_per_atom": -0.295, "structure_is_from": "OQMD"}, {"formula": "Sc3In", "space_group": "P6_3/mmc", "share_of_atoms": 0.364, "formation_energy_eV_per_atom": -0.382, "structure_is_from": "the Materials Project"}, {"formula": "Sc", "share_of_atoms": 0.091}], "energy_above_that_mixture_meV_per_atom": 49}, "notes_on_the_results": {"notes": ["The magnetic order is undecided, since the lowest states are too close to rank with confidence. DFT often gives a metal weak moments that the real one lacks, so this one's may not be real."]}, "run_times": {"relaxation_and_ground_state": ["The learned potential PET-MAD, first guess at the structure, which DFT may not use (11 atoms): 12 s on 4 vCPUs (AMD EPYC).", "r²SCAN single point, 2 runs (11 atoms): 21 s (192 k-points, light settings) and 77 s (45 k-points, spin-polarised) on 4 vCPUs (AMD EPYC).", "r²SCAN single point, 10 runs (11 atoms): from 13 s (384 k-points) to 59 s (192 k-points, spin-polarised, light settings) on 16 vCPUs (AMD EPYC), summing to 4.6 min.", "r²SCAN relaxation, 2 runs (11 atoms): 28 s (384 k-points, 5 steps) and 55 s (200 k-points, spin-polarised, 6 steps) on 16 vCPUs (AMD EPYC).", "r²SCAN single point with band energies (11 atoms, 384 k-points, bands at 278 k-points, spin-polarised): 72 s on 16 vCPUs (AMD EPYC).", "Together these used 2.0 vCPU-hours."]}}